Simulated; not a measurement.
{"formula": "C6H8Cl2N2O2Zn", "space_group": "Pc", "property": "band gap under pressure", "method": {"name": "r²SCAN+rVV10, from cells of slightly less and more volume with the shape and atoms relaxed, at 0 K", "program": "dft", "known_error": "In our tests of r²SCAN on nine mostly stiff crystals without moments, the gap's dE/d ln V was on average 1.0 eV from the measured one and its dE/dP 7 meV per GPa, though a soft crystal's error per GPa can be many times that."}, "notes": ["Its molecules, chains or layers are only weakly bound to one another, so the modulus, and any slope per GPa, is rough.", "The remaining notes are on the crystal's structure and ground state.", "The gap in r²SCAN+rVV10 is typically 20 to 30% too narrow, by our tests."], "caution": "Some of these results are doubtful; see the notes after them.", "values": {"gap_slope_with_pressure_meV_per_GPa": -25.4, "gap_slope_with_log_volume_eV": 0.4, "least_direct_gap_slope_with_log_volume_eV": 0.46, "hydrostatic_bulk_modulus_GPa": 15.8}, "structure": {"cell": {"a": 4.815, "b": 10.34, "c": 9.874, "beta": 102.95}, "sites": [["N", "2a", 0, 0.2068, 0], ["N", "2a", 0.1924, 0.2624, 0.8311], ["H", "2a", 0.1302, 0.0075, 1.0164], ["H", "2a", 0.1844, 0.2917, 0.6216], ["H", "2a", 0.1778, 0.4347, 0.7218], ["H", "2a", 0.375, 0.0794, 0.7973], ["H", "2a", 0.4985, 0.3455, 0.7381], ["H", "2a", 0.7279, 0.3019, 0.1034], ["H", "2a", 0.7382, 0.1319, 0.1221], ["H", "2a", 0.9632, 0.4026, 0.925], ["Zn", "2a", 0.6305, 0.2623, 0.4254], ["C", "2a", 0.0408, 0.3053, 0.9188], ["C", "2a", 0.0863, 0.231, 0.255], ["C", "2a", 0.1339, 0.0986, 0.9641], ["C", "2a", 0.2541, 0.1336, 0.8575], ["C", "2a", 0.2682, 0.3386, 0.7208], ["C", "2a", 0.8682, 0.2177, 0.118], ["O", "2a", 0.3463, 0.2253, 0.2516], ["O", "2a", 0.9984, 0.2466, 0.3641], ["Cl", "2a", 0.5908, 0.4657, 0.4918], ["Cl", "2a", 0.6743, 0.1135, 0.591]], "relaxed_in": "r²SCAN+rVV10", "starting_structure": "a measured one from the Crystallography Open Database"}, "ground_state": {"method": "r²SCAN+rVV10", "program": "dft", "energy_above_hull_meV_per_atom": 198, "band_gap_eV": 4.86, "magnetic_order": "none"}, "notes_on_the_results": {"notes": ["With 2% less and more volume (steps of 0.02 in ln V), and the shape and atoms relaxed, the pressure changes by +0.34 and −0.29 GPa, which is a bulk modulus of 15.8 GPa. Each 1% of volume changes a by 0.17%, b by 0.50% and c by 0.27%, and the angles too.", "The r²SCAN+rVV10 gap changes by −9 meV when squeezed and by +7 meV when stretched, so dE/d ln V is 0.40 eV and dE/dP is −25.4 meV per GPa.", "The least direct gap changes by −10 meV when squeezed and by +8 meV when stretched, so its dE/d ln V is 0.46 eV and its dE/dP is −29.3 meV per GPa.", "A slope of under 1 eV in the volume is within the method's error, so even its sign is unsure.", "The remaining notes are on the crystal's structure and ground state.", "Its volume ends 5% smaller than in the measured structure from which it began. The calculation leaves out thermal and zero-point expansion."]}, "run_times": {"this_property": ["r²SCAN+rVV10 relaxation in a fixed cell, 7 runs (42 atoms, 84 k-points): from 29 s (1 step) to 90 s (9 steps) on 16 vCPUs (AMD EPYC), summing to 7.4 min.", "r²SCAN+rVV10 single point with band energies, 3 runs (42 atoms, 24 k-points): from 16 s (bands at 36 k-points) to 31 s (bands at 71 k-points) on 16 vCPUs, summing to 75 s.", "Together these used 2.3 vCPU-hours."]}}